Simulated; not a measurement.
{"series": "Core levels after a step on α-cristobalite SiO₂(101) with 4.9 single silanols per nm²: first M(NMe₂)₃ binds at O–H and loses NMe₂ as HNMe₂; and in this step the radical H takes a hydrogen from the grafted group's NMe₂", "what_changes": "the central atom M", "about": "These values are gathered from the members' own records, and the series may have further members that aren't given here. A pair of members is compared in the methods that have both. The methods disagree on it if two put it in opposite orders, each by more than any stated margin, and it's otherwise too close to tell if one is within that margin. Signs are counted likewise. A percentage is null where the mean size is within the margin. Agreement between methods doesn't show that they're right.", "quantities": [{"quantity": "N 1s binding energy from the clean face's vacuum level, in eV", "methods_and_checks": ["Plane-wave PAW DFT in VASP 6.6.1, as the difference of total energies with and without a core hole, corrected on a surface for the hole's periodic images. Each functional takes the same structure, which r²SCAN+rVV10 in our DFT code relaxed, mostly from a learned potential's proposal. Each element's binding energies are tied to one measured line, so the functionals' agreement on their size shows little, and it's their changes between members that test them. The runs have a frozen core, and on our test molecules r²SCAN's 2p shifts of Al, Si, P and S were on average 6 to 7% larger than all-electron PySCF's, by up to 0.6 eV, and some metals' were off by as large a share or more. A small shift whose initial- and final-state parts nearly cancel can be off by a larger one. A member with unlike atoms of an element gives the sort that its note names. Unless the quantity names an element, that atom can be of another element from one member to the next, as the one that binds comes first. Outside metals each face has its own zero, its vacuum level, so a change of binding energy between faces includes that of their potentials, and spectra wouldn't show it as it stands. Members can differ in their site and coverage, and their own records have the known errors."], "members": [{"member": "Ga", "note": "1s of N in C4H11GaN2, bonded to 2 C and Ga; its sort is unchecked against measurements", "r²SCAN": 404.26, "PBEsol": 404.47}, {"member": "Sb", "note": "1s of N in C4H11N2Sb, bonded to 2 C and Sb; the mean of 1 at 404.09 and 1 at 404.54 in r²SCAN; its own record has a doubt; its sort is unchecked against measurements. At least one line's energy was slow to settle, probably as electrons drifted into a level that the hole pulls down, so every functional's value may include some or all of that transfer.", "HSE06": 404.35, "PBEsol": 404.61}]}, {"quantity": "C 1s binding energy from the clean face's vacuum level, in eV", "methods_and_checks": ["Plane-wave PAW DFT in VASP 6.6.1, as the difference of total energies with and without a core hole, corrected on a surface for the hole's periodic images. Each functional takes the same structure, which r²SCAN+rVV10 in our DFT code relaxed, mostly from a learned potential's proposal. Each element's binding energies are tied to one measured line, so the functionals' agreement on their size shows little, and it's their changes between members that test them. The runs have a frozen core, and on our test molecules r²SCAN's 2p shifts of Al, Si, P and S were on average 6 to 7% larger than all-electron PySCF's, by up to 0.6 eV, and some metals' were off by as large a share or more. A small shift whose initial- and final-state parts nearly cancel can be off by a larger one. A member with unlike atoms of an element gives the sort that its note names. Unless the quantity names an element, that atom can be of another element from one member to the next, as the one that binds comes first. Outside metals each face has its own zero, its vacuum level, so a change of binding energy between faces includes that of their potentials, and spectra wouldn't show it as it stands. Members can differ in their site and coverage, and their own records have the known errors."], "members": [{"member": "Ga", "note": "1s of C in C4H11GaN2, bonded to 2 H and N; its sort is unchecked against measurements", "r²SCAN": 290.24, "HSE06": 290.26, "PBEsol": 290.29}, {"member": "Sb", "note": "1s of C in C4H11N2Sb, bonded to 2 H and N; its own record has a doubt; its sort is unchecked against measurements. Its energy was slow to settle, probably as electrons drifted into a level that the hole pulls down, so every functional's value may include some or all of that transfer.", "HSE06": 290.15, "PBEsol": 290.3}]}, {"quantity": "shift from the substrate's own line, of a surface atom that the species has changed, in eV", "methods_and_checks": ["Plane-wave PAW DFT in VASP 6.6.1, as the difference of total energies with and without a core hole, corrected on a surface for the hole's periodic images. Each functional takes the same structure, which r²SCAN+rVV10 in our DFT code relaxed, mostly from a learned potential's proposal. Each element's binding energies are tied to one measured line, so the functionals' agreement on their size shows little, and it's their changes between members that test them. The runs have a frozen core, and on our test molecules r²SCAN's 2p shifts of Al, Si, P and S were on average 6 to 7% larger than all-electron PySCF's, by up to 0.6 eV, and some metals' were off by as large a share or more. A small shift whose initial- and final-state parts nearly cancel can be off by a larger one. A member with unlike atoms of an element gives the sort that its note names. Unless the quantity names an element, that atom can be of another element from one member to the next, as the one that binds comes first. Outside metals each face has its own zero, its vacuum level, so a change of binding energy between faces includes that of their potentials, and spectra wouldn't show it as it stands. Members can differ in their site and coverage, and their own records have the known errors."], "members": [{"member": "Ga", "note": "1s of surface O bonded to Si, and to Ga of the species; its sort is unchecked against measurements", "r²SCAN": -1.13, "HSE06": -1.13, "PBEsol": -1.04}, {"member": "Sb", "note": "1s of surface O bonded to Si, and to Sb of the species; its own record has a doubt; its sort is unchecked against measurements. Its energy was slow to settle, probably as electrons drifted into a level that the hole pulls down, so every functional's value may include some or all of that transfer.", "HSE06": -1.22, "PBEsol": -1.07}]}]}